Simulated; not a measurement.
{"material": "amorphous Hf₀.₉Al₀.₁O₁.₆₇N₀.₁₉ on GaN", "family": "amorphous insulators on GaN and silicon carbide", "design": {"channel": "GaN", "host": "Hf", "guest": "Al", "share": 0.1, "nitrogen": 0.1}, "what": "one periodic stack of amorphous Hf₀.₉Al₀.₁O₁.₆₇N₀.₁₉ and GaN(0001), with two interfaces", "formula": "Al4Ga120Hf34H18N128O71", "method": "Quenched from the melt with the learned potential PET-MAD, and partly relaxed in r²SCAN with the channel's inner planes held. The barriers use this stack's line-up, HSE06 edges for the channel, and dielectric-dependent PBE0 edges for the vibrating glass. The channel is two mirrored halves, whose backs are capped with hydrogen and face each other across a gap.", "check_against_measurements": {"summary": "Barriers for holes were compared with 18 photoemission values from three groups, mostly of simple oxides on GaN. A change of insulator within one group's values was 0.63 eV off, against 1.03 eV for predicting no change, but among the metal oxides alone it was hardly better than predicting no change. Barriers for electrons failed the same check (1.6 eV off, no better than no change), and oxynitrides, the interface's own dipole and the other properties are unchecked.", "properties": {"barrier for holes": {"bar": "missed, with an error in a change of 0.63 eV, where 0.5 was allowed and predicting no change gives 1.03", "least_change_taken_as_resolved": "0.65 eV"}}, "failed": {"barrier for electrons": "an error in a change of 1.63 eV, against a bar of 0.50 and 1.60 for predicting no change"}}, "known_limit": "Against 12 measured cases on GaN and SiC, ten of this method's conduction edges were within about 0.8 eV, as often high as low. MgO's was about 3 eV too low, and that of an oxide of Al and Ti 1.5 eV too high. So a change in the barrier for electrons between insulators was no better than predicting none.", "caveats": ["By our own rule, a cell is partly crystallised if its cations' strongest Bragg peak is over half a perfect crystal's. Glassy ones have 0.15 to 0.4 of it, and some lie between.", "The hybrid's gaps of these glasses can miss those of real films by about 2 eV either way. Silica's is 9.9 eV against a measured 8.9 (Afanas'ev and Stesmans, 2000), and MgO's barriers on GaN are 2.3 eV for holes and 0.1 for electrons, against a measured 1.2 and 2.8 (Supardan and colleagues, 2019)."], "against_photoemission": "This very pair wasn't compared. In the check's HfO₂ on GaN, the barrier for holes is 0.31 eV above the median of 2 series of measurements (whose values span 1.3 eV). Nitrogen moves the valence edge, and this design may miss by another amount.", "quench_ps": 13.8, "partly_crystallised": false, "strongest_bragg_peak_of_the_cations": 0.262, "barriers_ev": {"electrons": 2.052, "holes": 0.308}, "r2scan_gap_at_one_k_point_ev": 1.761, "largest_force_left_ev_angstrom": 0.097, "structure_from_learned_potential": {"lattice_angstrom": [[9.567, 5.524, 0.0], [-9.567, 5.524, 0.0], [0.0, 0.0, 44.127]], "sites_fractional": [["Ga", 0.0056, 0.5021, 0.6381], ["Ga", 0.1672, 0.8342, 0.6373], ["Ga", 0.9987, 0.9979, 0.6369], ["Ga", 0.1611, 0.3307, 0.6326], ["Ga", 0.3348, 0.671, 0.6369], ["Ga", 0.334, 0.1712, 0.6351], ["Ga", 0.5007, 0.5026, 0.6329], ["Ga", 0.6702, 0.845, 0.6328], ["Ga", 0.5011, 0.0045, 0.6357], ["Ga", 0.6692, 0.3366, 0.6355], ["Ga", 0.8355, 0.6689, 0.6351], ["Ga", 0.8356, 0.1675, 0.6366], ["N", 0.168, 0.6691, 0.6223], ["N", 0.3324, 0.002, 0.6218], ["N", 0.1645, 0.1641, 0.6209], ["N", 0.3317, 0.5025, 0.6215], ["N", 0.4969, 0.8356, 0.6204], ["N", 0.5025, 0.3354, 0.6204], ["N", 0.6687, 0.6731, 0.6216], ["N", 0.8414, 0.007, 0.6197], ["N", 0.6692, 0.1692, 0.6221], ["N", 0.8383, 0.5022, 0.6221], ["N", 0.0022, 0.8344, 0.6217], ["N", 0.9974, 0.3359, 0.6205], ["Ga", 0.1665, 0.6669, 0.5777], ["Ga", 0.3329, 0.9997, 0.5773], ["Ga", 0.1659, 0.1653, 0.5768], ["Ga", 0.333, 0.5011, 0.5767], ["Ga", 0.4987, 0.8334, 0.5766], ["Ga", 0.5003, 0.3328, 0.5764], ["Ga", 0.6676, 0.668, 0.5767], ["Ga", 0.8355, 0.0019, 0.5763], ["Ga", 0.6673, 0.1667, 0.5773], ["Ga", 0.8348, 0.5002, 0.5774], ["Ga", 0.0009, 0.8341, 0.5773], ["Ga", 0.9987, 0.3338, 0.5767], ["N", 0.0, 0.5, 0.5625], ["N", 0.1667, 0.8333, 0.5625], ["N", 0.0, 0.0, 0.5625], ["N", 0.1667, 0.3333, 0.5625], ["N", 0.3333, 0.6667, 0.5625], ["N", 0.3333, 0.1667, 0.5625], ["N", 0.5, 0.5, 0.5625], ["N", 0.6667, 0.8333, 0.5625], ["N", 0.5, 0.0, 0.5625], ["N", 0.6667, 0.3333, 0.5625], ["N", 0.8333, 0.6667, 0.5625], ["N", 0.8333, 0.1667, 0.5625], ["Ga", 0.0, 0.5, 0.5181], ["Ga", 0.1667, 0.8333, 0.5181], ["Ga", 0.0, 0.0, 0.5181], ["Ga", 0.1667, 0.3333, 0.5181], ["Ga", 0.3333, 0.6667, 0.5181], ["Ga", 0.3333, 0.1667, 0.5181], ["Ga", 0.5, 0.5, 0.5181], ["Ga", 0.6667, 0.8333, 0.5181], ["Ga", 0.5, 0.0, 0.5181], ["Ga", 0.6667, 0.3333, 0.5181], ["Ga", 0.8333, 0.6667, 0.5181], ["Ga", 0.8333, 0.1667, 0.5181], ["N", 0.1667, 0.6667, 0.5036], ["N", 0.3333, 1.0, 0.5036], ["N", 0.1667, 0.1667, 0.5036], ["N", 0.3333, 0.5, 0.5036], ["N", 0.5, 0.8333, 0.5036], ["N", 0.5, 0.3333, 0.5036], ["N", 0.6667, 0.6667, 0.5036], ["N", 0.8333, 1.0, 0.5036], ["N", 0.6667, 0.1667, 0.5036], ["N", 0.8333, 0.5, 0.5036], ["N", 0.0, 0.8333, 0.5036], ["N", 1.0, 0.3333, 0.5036], ["Ga", 0.1667, 0.6667, 0.4593], ["Ga", 0.3333, 1.0, 0.4593], ["Ga", 0.1667, 0.1667, 0.4593], ["Ga", 0.3333, 0.5, 0.4593], ["Ga", 0.5, 0.8333, 0.4593], ["Ga", 0.5, 0.3333, 0.4593], ["Ga", 0.6667, 0.6667, 0.4593], ["Ga", 0.8333, 1.0, 0.4593], ["Ga", 0.6667, 0.1667, 0.4593], ["Ga", 0.8333, 0.5, 0.4593], ["Ga", 0.0, 0.8333, 0.4593], ["Ga", 1.0, 0.3333, 0.4593], ["N", 0.0, 0.5, 0.4448], ["N", 0.1667, 0.8333, 0.4448], ["N", 0.0, 0.0, 0.4448], ["N", 0.1667, 0.3333, 0.4448], ["N", 0.3333, 0.6667, 0.4448], ["N", 0.3333, 0.1667, 0.4448], ["N", 0.5, 0.5, 0.4448], ["N", 0.6667, 0.8333, 0.4448], ["N", 0.5, 0.0, 0.4448], ["N", 0.6667, 0.3333, 0.4448], ["N", 0.8333, 0.6667, 0.4448], ["N", 0.8333, 0.1667, 0.4448], ["Ga", 0.0, 0.5, 0.4004], ["Ga", 0.1667, 0.8333, 0.4004], ["Ga", 0.0, 0.0, 0.4004], ["Ga", 0.1667, 0.3333, 0.4004], ["Ga", 0.3333, 0.6667, 0.4004], ["Ga", 0.3333, 0.1667, 0.4004], ["Ga", 0.5, 0.5, 0.4004], ["Ga", 0.6667, 0.8333, 0.4004], ["Ga", 0.5, 0.0, 0.4004], ["Ga", 0.6667, 0.3333, 0.4004], ["Ga", 0.8333, 0.6667, 0.4004], ["Ga", 0.8333, 0.1667, 0.4004], ["N", 0.1667, 0.6667, 0.3859], ["N", 0.3333, 1.0, 0.3859], ["N", 0.1667, 0.1667, 0.3859], ["N", 0.3333, 0.5, 0.3859], ["N", 0.5, 0.8333, 0.3859], ["N", 0.5, 0.3333, 0.3859], ["N", 0.6667, 0.6667, 0.3859], ["N", 0.8333, 1.0, 0.3859], ["N", 0.6667, 0.1667, 0.3859], ["N", 0.8333, 0.5, 0.3859], ["N", 0.0, 0.8333, 0.3859], ["N", 1.0, 0.3333, 0.3859], ["H", 0.3333, 1.0, 0.3628], ["H", 0.1667, 0.1667, 0.3628], ["H", 0.3333, 0.5, 0.3628], ["H", 0.5, 0.8333, 0.3628], ["H", 0.6667, 0.6667, 0.3628], ["H", 0.6667, 0.1667, 0.3628], ["H", 0.8333, 0.5, 0.3628], ["H", 0.0, 0.8333, 0.3628], ["H", 1.0, 0.3333, 0.3628], ["Ga", 0.0011, 0.4988, 0.0], ["Ga", 0.1681, 0.8353, 0.9994], ["Ga", 0.0015, 0.0018, 0.0007], ["Ga", 0.168, 0.3312, 0.0014], ["Ga", 0.3317, 0.6644, 0.9974], ["Ga", 0.3381, 0.1704, 0.0019], ["Ga", 0.505, 0.5025, 0.001], ["Ga", 0.6718, 0.8344, 0.0017], ["Ga", 0.5017, 0.997, 0.9997], ["Ga", 0.6703, 0.3349, 0.0029], ["Ga", 0.835, 0.6647, 0.0031], ["Ga", 0.8342, 0.1676, 0.0011], ["N", 0.1681, 0.6672, 0.0135], ["N", 0.3361, 0.0009, 0.0143], ["N", 0.169, 0.1655, 0.0153], ["N", 0.3367, 0.5022, 0.0138], ["N", 0.4998, 0.828, 0.0137], ["N", 0.5031, 0.3354, 0.0155], ["N", 0.6694, 0.6676, 0.016], ["N", 0.8367, 0.0032, 0.0153], ["N", 0.666, 0.1641, 0.0148], ["N", 0.8375, 0.4992, 0.0162], ["N", 0.0022, 0.8355, 0.0148], ["N", 0.0005, 0.3336, 0.0149], ["Ga", 0.1672, 0.6667, 0.0583], ["Ga", 0.3338, 0.9999, 0.0588], ["Ga", 0.1668, 0.1664, 0.0593], ["Ga", 0.3341, 0.5013, 0.0585], ["Ga", 0.4993, 0.8319, 0.0584], ["Ga", 0.5003, 0.3338, 0.0596], ["Ga", 0.6668, 0.6667, 0.0597], ["Ga", 0.8341, 0.0006, 0.0593], ["Ga", 0.6663, 0.1656, 0.0591], ["Ga", 0.8345, 0.4999, 0.0598], ["Ga", 0.001, 0.8342, 0.0591], ["Ga", 0.9998, 0.3336, 0.0591], ["N", 0.0, 0.5, 0.0734], ["N", 0.1667, 0.8333, 0.0734], ["N", 0.0, 0.0, 0.0734], ["N", 0.1667, 0.3333, 0.0734], ["N", 0.3333, 0.6667, 0.0734], ["N", 0.3333, 0.1667, 0.0734], ["N", 0.5, 0.5, 0.0734], ["N", 0.6667, 0.8333, 0.0734], ["N", 0.5, 0.0, 0.0734], ["N", 0.6667, 0.3333, 0.0734], ["N", 0.8333, 0.6667, 0.0734], ["N", 0.8333, 0.1667, 0.0734], ["Ga", 0.0, 0.5, 0.1177], ["Ga", 0.1667, 0.8333, 0.1177], ["Ga", 0.0, 0.0, 0.1177], ["Ga", 0.1667, 0.3333, 0.1177], ["Ga", 0.3333, 0.6667, 0.1177], ["Ga", 0.3333, 0.1667, 0.1177], ["Ga", 0.5, 0.5, 0.1177], ["Ga", 0.6667, 0.8333, 0.1177], ["Ga", 0.5, 0.0, 0.1177], ["Ga", 0.6667, 0.3333, 0.1177], ["Ga", 0.8333, 0.6667, 0.1177], ["Ga", 0.8333, 0.1667, 0.1177], ["N", 0.1667, 0.6667, 0.1322], ["N", 0.3333, 1.0, 0.1322], ["N", 0.1667, 0.1667, 0.1322], ["N", 0.3333, 0.5, 0.1322], ["N", 0.5, 0.8333, 0.1322], ["N", 0.5, 0.3333, 0.1322], ["N", 0.6667, 0.6667, 0.1322], ["N", 0.8333, 1.0, 0.1322], ["N", 0.6667, 0.1667, 0.1322], ["N", 0.8333, 0.5, 0.1322], ["N", 0.0, 0.8333, 0.1322], ["N", 1.0, 0.3333, 0.1322], ["Ga", 0.1667, 0.6667, 0.1766], ["Ga", 0.3333, 1.0, 0.1766], ["Ga", 0.1667, 0.1667, 0.1766], ["Ga", 0.3333, 0.5, 0.1766], ["Ga", 0.5, 0.8333, 0.1766], ["Ga", 0.5, 0.3333, 0.1766], ["Ga", 0.6667, 0.6667, 0.1766], ["Ga", 0.8333, 1.0, 0.1766], ["Ga", 0.6667, 0.1667, 0.1766], ["Ga", 0.8333, 0.5, 0.1766], ["Ga", 0.0, 0.8333, 0.1766], ["Ga", 1.0, 0.3333, 0.1766], ["N", 0.0, 0.5, 0.1911], ["N", 0.1667, 0.8333, 0.1911], ["N", 0.0, 0.0, 0.1911], ["N", 0.1667, 0.3333, 0.1911], ["N", 0.3333, 0.6667, 0.1911], ["N", 0.3333, 0.1667, 0.1911], ["N", 0.5, 0.5, 0.1911], ["N", 0.6667, 0.8333, 0.1911], ["N", 0.5, 0.0, 0.1911], ["N", 0.6667, 0.3333, 0.1911], ["N", 0.8333, 0.6667, 0.1911], ["N", 0.8333, 0.1667, 0.1911], ["Ga", 0.0, 0.5, 0.2354], ["Ga", 0.1667, 0.8333, 0.2354], ["Ga", 0.0, 0.0, 0.2354], ["Ga", 0.1667, 0.3333, 0.2354], ["Ga", 0.3333, 0.6667, 0.2354], ["Ga", 0.3333, 0.1667, 0.2354], ["Ga", 0.5, 0.5, 0.2354], ["Ga", 0.6667, 0.8333, 0.2354], ["Ga", 0.5, 0.0, 0.2354], ["Ga", 0.6667, 0.3333, 0.2354], ["Ga", 0.8333, 0.6667, 0.2354], ["Ga", 0.8333, 0.1667, 0.2354], ["N", 0.1667, 0.6667, 0.2499], ["N", 0.3333, 1.0, 0.2499], ["N", 0.1667, 0.1667, 0.2499], ["N", 0.3333, 0.5, 0.2499], ["N", 0.5, 0.8333, 0.2499], ["N", 0.5, 0.3333, 0.2499], ["N", 0.6667, 0.6667, 0.2499], ["N", 0.8333, 1.0, 0.2499], ["N", 0.6667, 0.1667, 0.2499], ["N", 0.8333, 0.5, 0.2499], ["N", 0.0, 0.8333, 0.2499], ["N", 1.0, 0.3333, 0.2499], ["H", 0.3333, 1.0, 0.273], ["H", 0.1667, 0.1667, 0.273], ["H", 0.3333, 0.5, 0.273], ["H", 0.5, 0.8333, 0.273], ["H", 0.6667, 0.6667, 0.273], ["H", 0.6667, 0.1667, 0.273], ["H", 0.8333, 0.5, 0.273], ["H", 0.0, 0.8333, 0.273], ["H", 1.0, 0.3333, 0.273], ["O", 0.3158, 0.4186, 0.8466], ["Hf", 0.5242, 0.3419, 0.9328], ["Hf", 0.1842, 0.0274, 0.9368], ["O", 0.6734, 0.3515, 0.6777], ["Hf", 0.001, 0.3979, 0.8665], ["O", 0.5559, 0.7034, 0.906], ["O", 0.8331, 0.6488, 0.9617], ["Hf", 0.4694, 0.3067, 0.7605], ["O", 0.4787, 0.1486, 0.7313], ["O", 0.482, 0.4854, 0.7325], ["O", 0.7071, 0.0347, 0.8447], ["O", 0.0219, 0.6635, 0.7284], ["Al", 0.2231, 0.3076, 0.8116], ["N", 0.1632, 0.8422, 0.956], ["Hf", 0.0151, 0.8505, 0.8731], ["N", 0.2079, 0.4637, 0.7236], ["O", 0.1326, 0.7637, 0.8991], ["Hf", 0.1864, 0.4644, 0.9293], ["O", 0.3668, 0.3895, 0.7855], ["O", 0.3538, 0.7019, 0.6794], ["O", 0.1865, 0.5598, 0.8872], ["O", 0.9006, 0.7768, 0.9134], ["Hf", 0.6285, 0.8842, 0.8776], ["Hf", 0.9875, 0.6659, 0.9335], ["O", 0.3416, 0.1894, 0.9589], ["N", 0.0527, 0.1627, 0.7909], ["Hf", 0.5211, 0.8683, 0.701], ["Hf", 0.3865, 0.8462, 0.7758], ["O", 0.3562, 0.8552, 0.7271], ["O", 0.7895, 0.6641, 0.734], ["N", 0.6281, 0.51, 0.9047], ["Hf", 0.81, 0.3095, 0.9317], ["O", 0.9268, 0.6826, 0.7998], ["O", 0.7815, 0.9806, 0.9064], ["O", 0.1633, 0.4283, 0.7932], ["O", 0.2362, 0.1638, 0.8355], ["Hf", 0.9745, 0.7991, 0.7096], ["O", 0.8908, 0.3308, 0.7281], ["O", 0.6318, 0.3286, 0.7931], ["O", 0.0035, 0.1843, 0.7289], ["O", 0.0481, 0.4988, 0.6795], ["Al", 0.8429, 0.012, 0.9435], ["O", 0.3935, 0.2537, 0.893], ["O", 0.6124, 0.4948, 0.8454], ["O", 0.3456, 0.0195, 0.9129], ["O", 0.2809, 0.234, 0.7314], ["O", 0.3263, 0.1801, 0.6771], ["Hf", 0.6952, 0.7615, 0.7593], ["Hf", 0.3121, 0.0326, 0.8149], ["O", 0.1444, 0.3112, 0.6742], ["Hf", 0.7581, 0.6987, 0.8245], ["O", 0.8682, 0.6576, 0.8591], ["N", 0.6618, 0.5976, 0.7859], ["Hf", 0.3282, 0.5285, 0.7625], ["Hf", 0.66, 0.5156, 0.7025], ["O", 0.9879, 0.3218, 0.91], ["O", 0.0653, 0.5745, 0.8408], ["O", 0.2165, 0.6442, 0.7614], ["Hf", 0.7866, 0.5212, 0.7706], ["Hf", 0.1807, 0.6467, 0.7127], ["O", 0.1101, 0.0477, 0.8965], ["Hf", 0.6861, 0.2358, 0.7131], ["Al", 0.0202, 0.3357, 0.6989], ["N", 0.6358, 0.2593, 0.9049], ["Hf", 0.106, 0.0909, 0.7532], ["O", 0.1516, 0.9566, 0.7291], ["Hf", 0.3416, 0.8476, 0.9315], ["Hf", 0.2148, 0.2425, 0.8743], ["O", 0.6084, 0.7264, 0.8501], ["Hf", 0.8343, 0.0105, 0.7045], ["Hf", 0.3243, 0.0282, 0.7034], ["O", 0.895, 0.4938, 0.9036], ["O", 0.1625, 0.8337, 0.6802], ["O", 0.6743, 0.0456, 0.7241], ["O", 0.4944, 0.4877, 0.6749], ["N", 0.4875, 0.0325, 0.7949], ["O", 0.6572, 0.8051, 0.7157], ["O", 0.7185, 0.8473, 0.9608], ["O", 0.3157, 0.7403, 0.8189], ["O", 0.3085, 0.4162, 0.9052], ["Hf", 0.7334, 0.4533, 0.873], ["O", 0.4294, 0.8504, 0.8875], ["O", 0.9071, 0.9229, 0.7393], ["Hf", 0.9793, 0.304, 0.7681], ["O", 0.9114, 0.9137, 0.8463], ["O", 0.9857, 0.4927, 0.957], ["O", 0.4909, 0.7337, 0.7654], ["O", 0.7769, 0.8762, 0.797], ["O", 0.4864, 0.962, 0.959], ["O", 0.83, 0.6585, 0.6773], ["Hf", 0.0906, 0.6459, 0.7977], ["Hf", 0.8869, 0.0591, 0.8209], ["N", 0.6693, 0.3924, 0.7352], ["O", 0.8176, 0.1787, 0.7948], ["O", 0.6771, 0.9315, 0.6691], ["O", 0.4874, 0.0199, 0.6783], ["O", 0.2096, 0.8573, 0.787], ["O", 0.9355, 0.4603, 0.7814], ["O", 0.2988, 0.6547, 0.9534], ["O", 0.164, 0.3367, 0.9609], ["O", 0.8229, 0.154, 0.9581], ["O", 0.9583, 0.9591, 0.6788], ["Al", 0.4662, 0.1422, 0.8866], ["O", 0.1871, 0.8822, 0.8479], ["Hf", 0.6926, 0.6796, 0.9333], ["Hf", 0.315, 0.371, 0.6997], ["Hf", 0.652, 0.179, 0.8174], ["O", 0.0344, 0.2422, 0.8523], ["O", 0.0056, 0.0224, 0.9574], ["O", 0.482, 0.1276, 0.8481], ["O", 0.675, 0.335, 0.9609], ["Hf", 0.2437, 0.7344, 0.861], ["O", 0.5407, 0.511, 0.9596], ["Hf", 0.4915, 0.5377, 0.8736], ["O", 0.8648, 0.1935, 0.6789], ["O", 0.2936, 0.1302, 0.7791], ["O", 0.805, 0.3365, 0.8502]]}, "structure_after_r2scan": {"lattice_angstrom": [[9.567, 5.524, 0.0], [-9.567, 5.524, 0.0], [0.0, 0.0, 44.127]], "sites_fractional": [["Ga", 0.0055, 0.4988, 0.6383], ["Ga", 0.1665, 0.8321, 0.6369], ["Ga", 0.9982, 0.9955, 0.6368], ["Ga", 0.1608, 0.328, 0.6327], ["Ga", 0.3341, 0.6682, 0.6368], ["Ga", 0.3338, 0.1682, 0.6348], ["Ga", 0.5001, 0.4999, 0.633], ["Ga", 0.6693, 0.8424, 0.6328], ["Ga", 0.5005, 0.0013, 0.6358], ["Ga", 0.6688, 0.334, 0.6356], ["Ga", 0.835, 0.6663, 0.6352], ["Ga", 0.835, 0.1647, 0.6366], ["N", 0.1673, 0.6666, 0.6222], ["N", 0.3325, 0.9994, 0.6216], ["N", 0.1643, 0.1617, 0.6207], ["N", 0.3313, 0.5, 0.6214], ["N", 0.4962, 0.8331, 0.6203], ["N", 0.5024, 0.3334, 0.6203], ["N", 0.668, 0.6707, 0.6216], ["N", 0.8405, 0.0045, 0.6197], ["N", 0.6686, 0.1666, 0.6221], ["N", 0.8382, 0.5, 0.6221], ["N", 0.0012, 0.8319, 0.6214], ["N", 0.9972, 0.3332, 0.6205], ["Ga", 0.1664, 0.6666, 0.5778], ["Ga", 0.3329, 0.9995, 0.5774], ["Ga", 0.1658, 0.1651, 0.5768], ["Ga", 0.3328, 0.5008, 0.5769], ["Ga", 0.4986, 0.8333, 0.5767], ["Ga", 0.5004, 0.3326, 0.5765], ["Ga", 0.6676, 0.6678, 0.5769], ["Ga", 0.8355, 0.0019, 0.5765], ["Ga", 0.6672, 0.1665, 0.5775], ["Ga", 0.8349, 0.4999, 0.5776], ["Ga", 0.0008, 0.8338, 0.5773], ["Ga", 0.9987, 0.3337, 0.5769], ["N", 0.0, 0.5, 0.5625], ["N", 0.1667, 0.8333, 0.5625], ["N", 0.0, 0.0, 0.5625], ["N", 0.1667, 0.3333, 0.5625], ["N", 0.3333, 0.6667, 0.5625], ["N", 0.3333, 0.1667, 0.5625], ["N", 0.5, 0.5, 0.5625], ["N", 0.6667, 0.8333, 0.5625], ["N", 0.5, 0.0, 0.5625], ["N", 0.6667, 0.3333, 0.5625], ["N", 0.8333, 0.6667, 0.5625], ["N", 0.8333, 0.1667, 0.5625], ["Ga", 0.0, 0.5, 0.5181], ["Ga", 0.1667, 0.8333, 0.5181], ["Ga", 0.0, 0.0, 0.5181], ["Ga", 0.1667, 0.3333, 0.5181], ["Ga", 0.3333, 0.6667, 0.5181], ["Ga", 0.3333, 0.1667, 0.5181], ["Ga", 0.5, 0.5, 0.5181], ["Ga", 0.6667, 0.8333, 0.5181], ["Ga", 0.5, 0.0, 0.5181], ["Ga", 0.6667, 0.3333, 0.5181], ["Ga", 0.8333, 0.6667, 0.5181], ["Ga", 0.8333, 0.1667, 0.5181], ["N", 0.1667, 0.6667, 0.5036], ["N", 0.3333, 1.0, 0.5036], ["N", 0.1667, 0.1667, 0.5036], ["N", 0.3333, 0.5, 0.5036], ["N", 0.5, 0.8333, 0.5036], ["N", 0.5, 0.3333, 0.5036], ["N", 0.6667, 0.6667, 0.5036], ["N", 0.8333, 1.0, 0.5036], ["N", 0.6667, 0.1667, 0.5036], ["N", 0.8333, 0.5, 0.5036], ["N", 0.0, 0.8333, 0.5036], ["N", 1.0, 0.3333, 0.5036], ["Ga", 0.1667, 0.6667, 0.4593], ["Ga", 0.3333, 1.0, 0.4593], ["Ga", 0.1667, 0.1667, 0.4593], ["Ga", 0.3333, 0.5, 0.4593], ["Ga", 0.5, 0.8333, 0.4593], ["Ga", 0.5, 0.3333, 0.4593], ["Ga", 0.6667, 0.6667, 0.4593], ["Ga", 0.8333, 1.0, 0.4593], ["Ga", 0.6667, 0.1667, 0.4593], ["Ga", 0.8333, 0.5, 0.4593], ["Ga", 0.0, 0.8333, 0.4593], ["Ga", 1.0, 0.3333, 0.4593], ["N", 0.0, 0.5, 0.4448], ["N", 0.1667, 0.8333, 0.4448], ["N", 0.0, 0.0, 0.4448], ["N", 0.1667, 0.3333, 0.4448], ["N", 0.3333, 0.6667, 0.4448], ["N", 0.3333, 0.1667, 0.4448], ["N", 0.5, 0.5, 0.4448], ["N", 0.6667, 0.8333, 0.4448], ["N", 0.5, 0.0, 0.4448], ["N", 0.6667, 0.3333, 0.4448], ["N", 0.8333, 0.6667, 0.4448], ["N", 0.8333, 0.1667, 0.4448], ["Ga", 0.0, 0.5, 0.4004], ["Ga", 0.1667, 0.8333, 0.4004], ["Ga", 0.0, 0.0, 0.4004], ["Ga", 0.1667, 0.3333, 0.4004], ["Ga", 0.3333, 0.6667, 0.4004], ["Ga", 0.3333, 0.1667, 0.4004], ["Ga", 0.5, 0.5, 0.4004], ["Ga", 0.6667, 0.8333, 0.4004], ["Ga", 0.5, 0.0, 0.4004], ["Ga", 0.6667, 0.3333, 0.4004], ["Ga", 0.8333, 0.6667, 0.4004], ["Ga", 0.8333, 0.1667, 0.4004], ["N", 0.1667, 0.6667, 0.3859], ["N", 0.3333, 1.0, 0.3859], ["N", 0.1667, 0.1667, 0.3859], ["N", 0.3333, 0.5, 0.3859], ["N", 0.5, 0.8333, 0.3859], ["N", 0.5, 0.3333, 0.3859], ["N", 0.6667, 0.6667, 0.3859], ["N", 0.8333, 1.0, 0.3859], ["N", 0.6667, 0.1667, 0.3859], ["N", 0.8333, 0.5, 0.3859], ["N", 0.0, 0.8333, 0.3859], ["N", 1.0, 0.3333, 0.3859], ["H", 0.3333, 1.0, 0.3628], ["H", 0.1667, 0.1667, 0.3628], ["H", 0.3333, 0.5, 0.3628], ["H", 0.5, 0.8333, 0.3628], ["H", 0.6667, 0.6667, 0.3628], ["H", 0.6667, 0.1667, 0.3628], ["H", 0.8333, 0.5, 0.3628], ["H", 0.0, 0.8333, 0.3628], ["H", 1.0, 0.3333, 0.3628], ["Ga", 0.9984, 0.4989, 0.9998], ["Ga", 0.1657, 0.8351, 0.9991], ["Ga", 0.9987, 0.0015, 0.0003], ["Ga", 0.1652, 0.3312, 0.0011], ["Ga", 0.3289, 0.664, 0.9969], ["Ga", 0.3351, 0.17, 0.0015], ["Ga", 0.5025, 0.5021, 0.0004], ["Ga", 0.6689, 0.8338, 0.0013], ["Ga", 0.4988, 0.997, 0.9994], ["Ga", 0.6679, 0.335, 0.0024], ["Ga", 0.8323, 0.6647, 0.0028], ["Ga", 0.8318, 0.1672, 0.0008], ["N", 0.166, 0.6671, 0.0135], ["N", 0.3339, 0.0012, 0.0143], ["N", 0.1664, 0.1654, 0.0152], ["N", 0.3345, 0.5022, 0.0136], ["N", 0.4975, 0.8281, 0.0135], ["N", 0.5005, 0.3351, 0.0153], ["N", 0.6668, 0.6674, 0.0158], ["N", 0.8342, 0.0027, 0.0152], ["N", 0.6639, 0.1641, 0.0146], ["N", 0.8349, 0.4992, 0.0161], ["N", 0.9998, 0.8355, 0.0147], ["N", 0.9978, 0.3333, 0.0148], ["Ga", 0.167, 0.6668, 0.0581], ["Ga", 0.3335, 0.9999, 0.0585], ["Ga", 0.1665, 0.1664, 0.0591], ["Ga", 0.334, 0.5014, 0.0582], ["Ga", 0.499, 0.8319, 0.0581], ["Ga", 0.5, 0.3338, 0.0593], ["Ga", 0.6666, 0.6667, 0.0594], ["Ga", 0.8339, 0.0006, 0.0592], ["Ga", 0.6661, 0.1657, 0.0588], ["Ga", 0.8342, 0.4999, 0.0596], ["Ga", 0.0007, 0.8342, 0.0588], ["Ga", 0.9995, 0.3336, 0.0589], ["N", 0.0, 0.5, 0.0734], ["N", 0.1667, 0.8333, 0.0734], ["N", 0.0, 0.0, 0.0734], ["N", 0.1667, 0.3333, 0.0734], ["N", 0.3333, 0.6667, 0.0734], ["N", 0.3333, 0.1667, 0.0734], ["N", 0.5, 0.5, 0.0734], ["N", 0.6667, 0.8333, 0.0734], ["N", 0.5, 0.0, 0.0734], ["N", 0.6667, 0.3333, 0.0734], ["N", 0.8333, 0.6667, 0.0734], ["N", 0.8333, 0.1667, 0.0734], ["Ga", 0.0, 0.5, 0.1177], ["Ga", 0.1667, 0.8333, 0.1177], ["Ga", 0.0, 0.0, 0.1177], ["Ga", 0.1667, 0.3333, 0.1177], ["Ga", 0.3333, 0.6667, 0.1177], ["Ga", 0.3333, 0.1667, 0.1177], ["Ga", 0.5, 0.5, 0.1177], ["Ga", 0.6667, 0.8333, 0.1177], ["Ga", 0.5, 0.0, 0.1177], ["Ga", 0.6667, 0.3333, 0.1177], ["Ga", 0.8333, 0.6667, 0.1177], ["Ga", 0.8333, 0.1667, 0.1177], ["N", 0.1667, 0.6667, 0.1322], ["N", 0.3333, 1.0, 0.1322], ["N", 0.1667, 0.1667, 0.1322], ["N", 0.3333, 0.5, 0.1322], ["N", 0.5, 0.8333, 0.1322], ["N", 0.5, 0.3333, 0.1322], ["N", 0.6667, 0.6667, 0.1322], ["N", 0.8333, 1.0, 0.1322], ["N", 0.6667, 0.1667, 0.1322], ["N", 0.8333, 0.5, 0.1322], ["N", 0.0, 0.8333, 0.1322], ["N", 1.0, 0.3333, 0.1322], ["Ga", 0.1667, 0.6667, 0.1766], ["Ga", 0.3333, 1.0, 0.1766], ["Ga", 0.1667, 0.1667, 0.1766], ["Ga", 0.3333, 0.5, 0.1766], ["Ga", 0.5, 0.8333, 0.1766], ["Ga", 0.5, 0.3333, 0.1766], ["Ga", 0.6667, 0.6667, 0.1766], ["Ga", 0.8333, 1.0, 0.1766], ["Ga", 0.6667, 0.1667, 0.1766], ["Ga", 0.8333, 0.5, 0.1766], ["Ga", 0.0, 0.8333, 0.1766], ["Ga", 1.0, 0.3333, 0.1766], ["N", 0.0, 0.5, 0.1911], ["N", 0.1667, 0.8333, 0.1911], ["N", 0.0, 0.0, 0.1911], ["N", 0.1667, 0.3333, 0.1911], ["N", 0.3333, 0.6667, 0.1911], ["N", 0.3333, 0.1667, 0.1911], ["N", 0.5, 0.5, 0.1911], ["N", 0.6667, 0.8333, 0.1911], ["N", 0.5, 0.0, 0.1911], ["N", 0.6667, 0.3333, 0.1911], ["N", 0.8333, 0.6667, 0.1911], ["N", 0.8333, 0.1667, 0.1911], ["Ga", 0.0, 0.5, 0.2354], ["Ga", 0.1667, 0.8333, 0.2354], ["Ga", 0.0, 0.0, 0.2354], ["Ga", 0.1667, 0.3333, 0.2354], ["Ga", 0.3333, 0.6667, 0.2354], ["Ga", 0.3333, 0.1667, 0.2354], ["Ga", 0.5, 0.5, 0.2354], ["Ga", 0.6667, 0.8333, 0.2354], ["Ga", 0.5, 0.0, 0.2354], ["Ga", 0.6667, 0.3333, 0.2354], ["Ga", 0.8333, 0.6667, 0.2354], ["Ga", 0.8333, 0.1667, 0.2354], ["N", 0.1667, 0.6667, 0.2499], ["N", 0.3333, 1.0, 0.2499], ["N", 0.1667, 0.1667, 0.2499], ["N", 0.3333, 0.5, 0.2499], ["N", 0.5, 0.8333, 0.2499], ["N", 0.5, 0.3333, 0.2499], ["N", 0.6667, 0.6667, 0.2499], ["N", 0.8333, 1.0, 0.2499], ["N", 0.6667, 0.1667, 0.2499], ["N", 0.8333, 0.5, 0.2499], ["N", 0.0, 0.8333, 0.2499], ["N", 1.0, 0.3333, 0.2499], ["H", 0.3333, 1.0, 0.273], ["H", 0.1667, 0.1667, 0.273], ["H", 0.3333, 0.5, 0.273], ["H", 0.5, 0.8333, 0.273], ["H", 0.6667, 0.6667, 0.273], ["H", 0.6667, 0.1667, 0.273], ["H", 0.8333, 0.5, 0.273], ["H", 0.0, 0.8333, 0.273], ["H", 1.0, 0.3333, 0.273], ["O", 0.3142, 0.4132, 0.846], ["Hf", 0.5201, 0.3386, 0.9321], ["Hf", 0.1801, 0.0248, 0.9364], ["O", 0.673, 0.3464, 0.6776], ["Hf", 0.9974, 0.3921, 0.8661], ["O", 0.5513, 0.6991, 0.9054], ["O", 0.8292, 0.6482, 0.9616], ["Hf", 0.4678, 0.2975, 0.7606], ["O", 0.4785, 0.1411, 0.7311], ["O", 0.4796, 0.4773, 0.7322], ["O", 0.7037, 0.0274, 0.8438], ["O", 0.0229, 0.6576, 0.7271], ["Al", 0.222, 0.3014, 0.8111], ["N", 0.1591, 0.8408, 0.9558], ["Hf", 0.0118, 0.8458, 0.8725], ["N", 0.2071, 0.4559, 0.7238], ["O", 0.13, 0.7586, 0.8994], ["Hf", 0.183, 0.4612, 0.9287], ["O", 0.3646, 0.3803, 0.785], ["O", 0.3529, 0.697, 0.679], ["O", 0.1845, 0.5546, 0.8869], ["O", 0.8959, 0.7731, 0.9128], ["Hf", 0.6238, 0.8797, 0.8771], ["Hf", 0.9822, 0.6633, 0.9332], ["O", 0.3362, 0.1868, 0.9587], ["N", 0.0518, 0.1572, 0.7904], ["Hf", 0.5207, 0.8622, 0.7014], ["Hf", 0.3867, 0.8408, 0.7756], ["O", 0.354, 0.8484, 0.7266], ["O", 0.7902, 0.6573, 0.7341], ["N", 0.6256, 0.5072, 0.9045], ["Hf", 0.8057, 0.3078, 0.9314], ["O", 0.9254, 0.6769, 0.7995], ["O", 0.7767, 0.9777, 0.9061], ["O", 0.1641, 0.4228, 0.793], ["O", 0.2341, 0.1587, 0.8351], ["Hf", 0.9738, 0.7929, 0.7094], ["O", 0.8908, 0.3247, 0.7278], ["O", 0.6328, 0.3228, 0.7929], ["O", 0.0042, 0.1784, 0.7283], ["O", 0.0491, 0.4928, 0.6793], ["Al", 0.8385, 0.0102, 0.943], ["O", 0.3924, 0.2512, 0.8921], ["O", 0.6097, 0.4905, 0.8448], ["O", 0.3407, 0.0167, 0.9124], ["O", 0.2813, 0.2237, 0.7305], ["O", 0.3257, 0.1745, 0.6765], ["Hf", 0.6959, 0.7559, 0.7588], ["Hf", 0.31, 0.0257, 0.8146], ["O", 0.1443, 0.3054, 0.674], ["Hf", 0.7562, 0.6946, 0.8241], ["O", 0.8667, 0.6533, 0.8586], ["N", 0.6598, 0.592, 0.7856], ["Hf", 0.3297, 0.5228, 0.7626], ["Hf", 0.6589, 0.5109, 0.7028], ["O", 0.9837, 0.3193, 0.91], ["O", 0.0629, 0.5683, 0.8404], ["O", 0.2174, 0.6381, 0.7615], ["Hf", 0.7847, 0.5125, 0.7708], ["Hf", 0.1817, 0.6391, 0.713], ["O", 0.1079, 0.043, 0.8959], ["Hf", 0.6861, 0.231, 0.713], ["Al", 0.0205, 0.3293, 0.699], ["N", 0.6327, 0.2552, 0.9046], ["Hf", 0.1052, 0.0843, 0.7529], ["O", 0.15, 0.9491, 0.7291], ["Hf", 0.337, 0.8446, 0.931], ["Hf", 0.212, 0.2373, 0.8737], ["O", 0.6059, 0.7229, 0.8496], ["Hf", 0.8333, 0.0045, 0.7044], ["Hf", 0.3228, 0.0235, 0.7036], ["O", 0.8895, 0.4914, 0.9038], ["O", 0.1606, 0.8329, 0.6793], ["O", 0.6737, 0.0395, 0.7238], ["O", 0.4933, 0.4821, 0.6747], ["N", 0.4853, 0.0275, 0.7944], ["O", 0.6575, 0.7977, 0.7148], ["O", 0.7135, 0.8462, 0.9604], ["O", 0.3139, 0.7356, 0.8191], ["O", 0.3036, 0.4103, 0.905], ["Hf", 0.7307, 0.45, 0.8725], ["O", 0.4261, 0.8472, 0.8873], ["O", 0.9063, 0.9171, 0.7386], ["Hf", 0.9806, 0.2992, 0.7679], ["O", 0.9102, 0.9091, 0.8457], ["O", 0.9821, 0.4925, 0.9572], ["O", 0.4918, 0.7291, 0.7643], ["O", 0.7768, 0.8717, 0.7963], ["O", 0.4798, 0.9607, 0.9588], ["O", 0.828, 0.654, 0.6769], ["Hf", 0.0899, 0.6415, 0.7975], ["Hf", 0.8853, 0.0537, 0.8203], ["N", 0.6676, 0.386, 0.7351], ["O", 0.8175, 0.1743, 0.7943], ["O", 0.6749, 0.9277, 0.669], ["O", 0.4855, 0.0136, 0.6781], ["O", 0.2103, 0.8521, 0.7864], ["O", 0.9381, 0.4567, 0.7806], ["O", 0.2948, 0.653, 0.9533], ["O", 0.1591, 0.3347, 0.9609], ["O", 0.819, 0.1518, 0.958], ["O", 0.9567, 0.955, 0.6782], ["Al", 0.4634, 0.1381, 0.8862], ["O", 0.1812, 0.8734, 0.8472], ["Hf", 0.6881, 0.6773, 0.9326], ["Hf", 0.3145, 0.3635, 0.6997], ["Hf", 0.65, 0.1703, 0.8174], ["O", 0.0306, 0.2366, 0.8521], ["O", 0.0011, 0.0202, 0.9572], ["O", 0.4791, 0.1205, 0.8478], ["O", 0.6717, 0.3345, 0.9607], ["Hf", 0.2402, 0.7289, 0.8609], ["O", 0.5368, 0.509, 0.9592], ["Hf", 0.4892, 0.5335, 0.8729], ["O", 0.8644, 0.189, 0.6786], ["O", 0.2908, 0.122, 0.7788], ["O", 0.8021, 0.331, 0.8503]]}, "definitions": "The barrier for holes is the channel's valence edge less the insulator's, and that for electrons is the insulator's conduction edge less the channel's. By our own rule, the glass's valence edge passes over one filled level for every 20 anions, which in oxides usually puts it 0.2 to 0.7 eV under the highest, and with nitrogen can put it further. Its conduction edge passes over up to as many empty levels that are spread over fewer than ten atoms.", "run_times": ["r²SCAN and HSE06 on the channel's crystal (4 atoms): 11 s on 16 vCPUs (Intel Xeon).", "melt, quench and vibrations of the glass with PET-MAD, 6 runs (103 atoms): 1,560 to 2,195 s each on 4 vCPUs (AMD EPYC).", "r²SCAN relaxation of the glass in the DFT code, 6 runs (103 atoms): 261 to 811 s each on 16 vCPUs (Intel Xeon).", "levels of the glass in the DFT code, once with HSE06 and twice with dielectric-dependent PBE0, 6 runs (103 atoms): 676 to 2,539 s each on 16 vCPUs (Intel Xeon).", "melt and quench of the insulator on the channel with PET-MAD, 10 runs (285 atoms): 1,154 to 3,133 s each on 16 vCPUs (AMD EPYC).", "r²SCAN relaxation of the stack in the DFT code, 10 runs (375 atoms): 382 to 754 s each on 16 vCPUs (Intel Xeon)."]}